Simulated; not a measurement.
{"formula": "InAlAs2", "space_group": "R3m", "property": "lattice thermal conductivity", "of": {"temperature_K": 300}, "method": {"name": "the phonons' Boltzmann equation with three-phonon, four-phonon and isotope scattering, and wave-like tunnelling between branches, on forces from r²SCAN+rVV10", "program": "The DFT code, phono3py 4.13 and FourPhonon 1.3, with our own scripts for the force constants", "known_error": "In our test of r²SCAN near 300 K on 44 crystals that are bonded in three dimensions, it lay typically 13% above single crystals' measured values and 50% above polycrystals', and one in ten was off by a factor of 2."}, "notes": ["In and Al are ordered here on sites with like surroundings, over which a real sample may mix them at random. The conductivity is the ordered model's. Scattering by disorder is left out, so the disordered alloy's may be several times lower, above all where it mixes unlike masses.", "The conductivity is a mean over directions, for the perfect lattice as it is at 0 K, whether or not that survives to this temperature.", "The force constants were fitted to the forces in 150 randomly displaced supercells, with Born charges found by perturbation theory with r²SCAN.", "The strongest bonds set the cubic forces' share, which says little of a loosely held atom.", "The carriers' medians are weighted by the heat that each mode carries, and that of the free path needn't be the product of the other two. These medians follow whichever modes still carry the heat, so more scattering can raise them.", "Branches are counted from the lowest at each wavevector.", "The phonons' mesh has 3,249 wavevectors, and a listed mode's share of the heat is that of all its equivalent wavevectors together. The modes nearest Γ also stand for the longer waves that the mesh misses, so their shares, and those of the lowest frequencies, depend on the mesh.", "The grains' walls are taken to scatter every phonon. The values by axis within one grain have the bulk crystal's tunnelling.", "An element's sites are numbered in the order in which the structure lists them.", "Wavevectors q are in the reciprocal axes of the conventional cell."], "caution": "The crystal's structure or ground state is in some doubt; see the notes after the results.", "values": {"conductivity_W_per_m_K": 25, "conductivity_by_axis_W_per_m_K": {"a": 27, "b": 27, "c": 20}, "isotopically_pure_conductivity_W_per_m_K": 25, "conductivity_in_100_nm_grains_W_per_m_K": 11, "conductivity_by_axis_within_one_100_nm_grain_W_per_m_K": {"a": 12, "b": 12, "c": 7.6}, "frequency_below_which_heat_is_carried_in_100_nm_grains_cm-1": {"50%": 78, "90%": 152}, "percent_of_heat_by_the_lowest_three_branches_in_100_nm_grains": 55, "lattice_thermal_diffusivity_mm2_per_s": 17, "isochoric_heat_capacity_MJ_per_m3_K": 1.5, "heat_carriers": {"median_free_path_nm": 160, "median_speed_km_per_s": 2.3, "median_lifetime_ps": 71, "percent_of_heat_capacity_that_carries_half_the_heat": 2.0}, "frequency_below_which_heat_is_carried_cm-1": {"50%": 51, "90%": 115}, "percent_of_heat_by_frequency_cm-1": {"0 to 20": 9, "20 to 40": 29, "40 to 60": 22, "60 to 80": 14, "80 to 100": 11, "100 to 120": 7, "120 to 140": 3, "140 to 160": 2, "over 160": 4}, "percent_of_heat_by_branch": {"1": 22, "2": 26, "3": 25, "4": 12, "5": 11, "6": 2, "7 to 12": 2}, "modes_that_carry_the_most_heat": [{"branch": 3, "at": "q = (1/19, 0, 0)", "equivalent_wavevectors": 6, "frequency_cm-1": 24, "speed_km_per_s": 4.9, "lifetime_ps": 340, "percent_of_heat": 4.3}, {"branch": 2, "at": "q = (1/19, 0, 0)", "equivalent_wavevectors": 6, "frequency_cm-1": 13, "speed_km_per_s": 2.7, "lifetime_ps": 820, "percent_of_heat": 3.2}, {"branch": 3, "at": "q = (0, 1/19, 1/3)", "equivalent_wavevectors": 6, "frequency_cm-1": 36, "speed_km_per_s": 4.6, "lifetime_ps": 180, "percent_of_heat": 1.9}, {"branch": 3, "at": "q = (1/19, 0, 1/3)", "equivalent_wavevectors": 6, "frequency_cm-1": 34, "speed_km_per_s": 4.6, "lifetime_ps": 170, "percent_of_heat": 1.8}, {"branch": 1, "at": "q = (1/19, 0, 0)", "equivalent_wavevectors": 6, "frequency_cm-1": 12, "speed_km_per_s": 2.6, "lifetime_ps": 490, "percent_of_heat": 1.8}, {"branch": 1, "at": "q = (0, 1/19, 1/3)", "equivalent_wavevectors": 6, "frequency_cm-1": 16, "speed_km_per_s": 2.1, "lifetime_ps": 740, "percent_of_heat": 1.6}, {"branch": 1, "at": "q = (1/19, 0, 1/3)", "equivalent_wavevectors": 6, "frequency_cm-1": 20, "speed_km_per_s": 2.8, "lifetime_ps": 400, "percent_of_heat": 1.6}, {"branch": 3, "at": "q = (1/19, 1/19, 1/3)", "equivalent_wavevectors": 12, "frequency_cm-1": 47, "speed_km_per_s": 4.1, "lifetime_ps": 100, "percent_of_heat": 1.4}], "heat_capacity_weighted_anharmonic_linewidth_percent_of_frequency": 0.52, "cubic_forces_at_classical_thermal_displacements_percent_of_harmonic": 17, "four_phonon_percent_of_heat_carrying_phonons_scattering": 13, "tunnelling_percent_of_conductivity": 0}, "structure": {"cell": {"a": 4.149, "c": 20.368}, "sites": [["In", "3a", 0, 0, 0], ["Al", "3a", 0, 0, 0.4989], ["As", "3a", 0, 0, 0.1293], ["As", "3a", 0, 0, 0.6186]], "relaxed_in": "r²SCAN+rVV10", "starting_structure": "a guess, made by putting other elements into another crystal's structure, and relaxing or resizing it with learned potentials"}, "ground_state": {"method": "r²SCAN+rVV10", "program": "dft", "energy_above_hull_meV_per_atom": 25, "magnetic_order": "none"}, "notes_on_the_results": {"notes": ["The conductivity would be 17% higher without four-phonon scattering, and 3% lower in the relaxation-time approximation.", "Our own correction for the longest sound waves, which phono3py's mesh samples poorly, gives 9% of the conductivity.", "By the fitted force constants, the lowest optical mode at Γ is 57 cm⁻¹, moving the atoms mostly perpendicular to c, with 60% of its kinetic energy on As (48% on As1 and 11% on As2), 24% on In and 16% on Al; and the lowest mode of the waves that double the cell, at q = (0, 0, 3/2), is 39 cm⁻¹, moving the atoms mostly perpendicular to c, with 62% of its kinetic energy on In and 38% on As (36% on As2). Under 40 cm⁻¹ the fit can be off by tens of cm⁻¹, and can hide a weak instability.", "A separate calculation of its harmonic spectrum, by frozen waves, found no imaginary mode at its own wavevectors.", "The remaining notes are on the crystal's structure and ground state.", "The crystal lies 25 meV per atom above another structure of this formula, one from Alexandria in space group I-42d.", "At its size, the gap in r²SCAN+rVV10 is typically 20 to 40% too narrow, by our tests, and can be under half the real one."]}, "run_times": {"this_property": ["Drawing of randomly displaced supercells: 1 s on 4 vCPUs (AMD EPYC).", "r²SCAN+rVV10 single point, 62 runs: from 7 s (24 atoms, 18 k-points) to 21 s (32 atoms, 24 k-points) on 16 vCPUs (AMD EPYC), summing to 12 min.", "r²SCAN+rVV10 single point, 92 runs: from 8 s (16 atoms, 2×2×2 k-mesh) to 26 s (28 atoms, 2×2×2 k-mesh) on 4 vCPUs (AMD EPYC), summing to 29 min.", "r²SCAN DFPT permittivity and Born charges with their ground state (4 atoms, 256 k-points, 1,372-point k-mesh for the density and further k-points of its own for the field's response): 79 s on 4 vCPUs (AMD EPYC).", "phono3py and FourPhonon, phonon Boltzmann transport with three-phonon scattering and randomly sampled four-phonon processes, after a fit of force constants to given forces (4 atoms, 3,249 three-phonon q-points): 1.9 min on 16 vCPUs (AMD EPYC).", "Together these used 5.8 vCPU-hours."]}}